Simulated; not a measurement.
{"formula": "Tl2InPuCl6", "space_group": "P2_1/c", "property": "relaxed structure and formation energy", "method": {"name": "r²SCAN+U (U = 1 eV on Pu)", "program": "dft", "known_error": "On 18 oxides and halides of Np and Pu in our tests, each left out of the fit of its elements' energies, it missed measured formation enthalpies by 0.04 eV per atom on average, but, partly against estimated enthalpies, it put some halides 0.05 to 0.27 too low."}, "notes": ["A learned potential took the relaxation's first steps, and DFT finished it. No distortion of lower symmetry was looked for, except any that an order of spins or orbitals brings, so the crystal may be unstable against one.", "The values with spin–orbit coupling rest on a further run, with no atom moved and the spins started along c. All the others leave it out.", "The hull is built from a list of measured and predicted phases of these elements, in the same method. Most of those were relaxed by a learned potential and then loosely by DFT, which in a few left the potential's cell as it was.", "The energies of the metals with a U, and of O₂, F₂ and Cl₂, each have a shift that is fitted to measured formation enthalpies.", "The density takes Pu's mass number as 244.", "A label such as Cl1 counts that element's sites, in the structure's order.", "The formation energy is relative to hcp Tl, tetragonal In, Pu's fitted energy and Cl₂'s fitted energy.", "Our list of phases has no other structure of this formula, so none was compared.", "The moments on plutonium are the spins alone, without the orbital moment, which opposes the spin and is usually as large or larger. The real moments on plutonium, and their order, may be quite different, or they may vanish. With five 5f electrons plutonium's real moment is about 1 μB at most, and with six it is zero, so a larger spin here doesn't mean a larger real moment.", "Plutonium has no stable isotope, so this crystal is radioactive.", "The formation energy isn't corrected for spin–orbit coupling.", "In our tests on NpO₂ and PuO₂, the gap in r²SCAN+U was 0.9 to 1.4 eV too narrow (against the measured gaps in McCleskey et al., J. Appl. Phys. 113, 013515, 2013).", "With spin–orbit coupling a gap in r²SCAN+U is usually too narrow, so it needn't be nearer the real one than the gap without.", "r²SCAN+U can choose the wrong magnetic order, or give one to a crystal that really has none."], "caution": "Some of these results are doubtful; see the notes after them.", "structure": {"cell": {"a": 7.379, "b": 8.319, "c": 12.428, "beta": 121.05}, "sites": [["Tl", "4e", 0.2009, 0.0822, 0.7385], ["In", "2a", 0, 0, 0], ["Pu", "2d", 0.5, 0, 0.5], ["Cl", "4e", 0.1468, 0.1625, 0.4562], ["Cl", "4e", 0.2616, 0.7235, 0.4206], ["Cl", "4e", 0.4089, 0.0658, 0.2624]], "relaxed_in": "r²SCAN+U (U = 1 eV on Pu)", "before_relaxation": {"source": "a calculated one from the Alexandria database", "space_group": "P2_1/c", "cell": {"a": 7.532, "b": 8.252, "c": 12.964, "beta": 122.65}, "sites": [["Tl", "4e", 0.2106, 0.0728, 0.7391], ["In", "2a", 0, 0, 0], ["Pu", "2d", 0.5, 0, 0.5], ["Cl", "4e", 0.153, 0.1716, 0.4499], ["Cl", "4e", 0.2635, 0.7231, 0.4263], ["Cl", "4e", 0.4008, 0.0621, 0.2679]]}}, "values": {"formation_energy_eV_per_atom": -1.644, "energy_above_hull_meV_per_atom": 41, "band_gap_eV": 2.03, "gap_is_direct": false, "least_direct_gap_eV": 2.04, "density_g_per_cm3": 4.98, "volume_Å3_per_atom": 32.68, "magnetic_order": "ferromagnetic", "kind_of_order_is_decided_in_this_method": false, "net_moment_μB_per_formula_unit": 5.0, "band_gap_with_spin_orbit_eV": 1.79, "dimensions_of_bonding": 3, "is_polar": false, "nearest_neighbours_Å": {"Pu–Cl": 2.72, "In–Cl": 3.14, "Tl–Cl": 3.14}, "neighbours": {"Tl": "7 Cl at 3.14 to 3.62 Å [1 more Cl at 4.21 Å]", "In": "6 Cl (2 at 3.14, 2 at 3.16 and 2 at 3.18 Å) [InCl₆ octahedron, angles 78 to 102°]", "Pu": "6 Cl (2 at 2.72, 2 at 2.73 and 2 at 2.75 Å) [PuCl₆ octahedron]", "Cl1": "1 Pu at 2.73 Å, 1 In at 3.16 Å and 3 Tl (1 at 3.19, 1 at 3.39 and 1 at 3.62 Å)", "Cl2": "1 Pu at 2.75 Å, 1 In at 3.18 Å and 2 Tl at 3.28 and 3.35 Å", "Cl3": "1 Pu at 2.72 Å, 2 Tl at 3.14 and 3.25 Å and 1 In at 3.14 Å"}, "lowest_mixture_of_other_formulas": [{"formula": "Tl2PuCl5", "space_group": "Pnma", "share_of_atoms": 0.8, "formation_energy_eV_per_atom": -1.865, "structure_is_from": "Alexandria"}, {"formula": "InCl", "space_group": "P2_13", "share_of_atoms": 0.2, "formation_energy_eV_per_atom": -0.968, "structure_is_from": "the Materials Project"}], "energy_above_that_mixture_meV_per_atom": 41}, "notes_on_the_results": {"notes": ["Through its 7 Cl, Tl shares a face with 1 In, edges with 3 Tl, 1 In and 3 Pu, and corners with 4 Tl, 2 In and 1 Pu. Through its 6 Cl, In shares faces with 2 Tl, edges with 2 Tl, and corners with 4 Tl and 6 Pu. Through its 6 Cl, Pu shares edges with 6 Tl, and corners with 2 Tl and 6 In.", "The magnetic order is undecided, since the lowest states are too close to rank with confidence. The spins lie 7.4 Å or more apart and hardly couple, so they would be paramagnetic at all but the lowest temperatures.", "Occupations of the f shells' natural orbitals, out of 1 for each spin, with U = 1 eV on Pu: Pu, majority 1.00, 0.99 × 4, 0.07 × 2 and minority 0.04 × 2, 0.03, 0.02, 0.01 × 2, 0.00. These 5f orbitals are found without spin–orbit coupling, which would mix them, so the real states are combinations of them.", "The electrons with a U may settle in several states, and this is the lowest that a search found in this cell.", "The band gap is indirect, from Γ to the zone-boundary point k = (0.5, 0.5, −0.5). Both edges of the gap belong to the majority spin. The least direct gap within one spin lies at Γ. Here k is in the reciprocal axes of the conventional cell."]}, "run_times": {"relaxation_and_ground_state": ["The learned potential PET-OMat, first guess at the structure, which DFT may not use (20 atoms): 17 s on 4 vCPUs (Intel Xeon).", "r²SCAN+U single point, 7 runs (20 atoms, spin-polarised): from 66 s (12 k-points, light settings) to 6.0 min (18 k-points) on 4 vCPUs (Intel Xeon), summing to 14 min.", "r²SCAN+U single point, 5 runs (spin-polarised, light settings): from 18 s to 85 s (both of those: 40 atoms, 8 k-points) on 16 vCPUs, summing to 4.4 min.", "r²SCAN+U search for the lowest filling of the orbitals, 2 runs (20 atoms, 4 k-points, spin-polarised, light settings): 68 to 81 s each on 4 vCPUs (Intel Xeon).", "r²SCAN+U relaxation, 3 runs (20 atoms, spin-polarised): from 5.3 min (60 k-points, 2 steps) to 13 min (18 k-points, 12 steps) on 16 vCPUs (Intel Xeon), summing to 24 min.", "r²SCAN+U single point with band energies, 3 runs (20 atoms, spin-polarised): from 46 s (12 k-points, bands at 15 k-points) to 2.8 min (60 k-points, bands at 71 k-points) on 16 vCPUs (Intel Xeon), summing to 5.6 min.", "r²SCAN+U+SOC single point with band energies, 2 runs (20 atoms, 12 k-points): 8.0 min (bands at 15 k-points) and 41 min (with a search for the band edges over many further k-points) on 16 vCPUs (Intel Xeon).", "Together these used 23 vCPU-hours."]}}